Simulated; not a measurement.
{"formula": "SrZn2GaSn", "space_group": "I4mm", "property": "relaxed structure and formation energy", "method": {"name": "r²SCAN", "program": "dft", "known_error": "On alloys and other crystals with few anions or none in our tests, it missed measured formation enthalpies by 0.05 eV per atom and volumes by 1.5% on average. Its competing phases and elements may have used any of our builds. Put on one zero, their energies agreed within 0.13 meV per atom in nine of ten, but about one magnetic run in fifty ended in another state."}, "notes": ["A learned potential took the relaxation's first steps, and DFT finished it. No distortion of lower symmetry was looked for, except any that an order of spins or orbitals brings, so the crystal may be unstable against one.", "The values with spin–orbit coupling rest on a further run, with no atom moved. All the others leave it out.", "The hull is built from a list of measured and predicted phases of these elements, in the same method. Most of those were relaxed by a learned potential and then loosely by DFT, which in a few left the potential's cell as it was.", "The states at the Fermi level are averaged over about 0.1 eV.", "Our list of phases has no other structure of this formula, so none was compared.", "r²SCAN puts grey tin, the reference for Sn, about 0.1 eV per atom too far below white tin, the metal (against the real difference in Mehl et al., arXiv:2010.07168). So a metal's formation energy can be about 0.1 eV too high for each Sn atom, as our fit to measured intermetallics also finds, with a wide scatter. That changes its energy above the hull only where elemental Sn is a competing phase."], "values": {"formation_energy_eV_per_atom": -0.416, "energy_above_hull_meV_per_atom": 11, "cohesive_energy_eV_per_atom": 2.58, "band_gap_eV": 0.0, "states_at_fermi_level_per_eV_per_atom": 0.23, "unenhanced_sommerfeld_coefficient_mJ_per_K2_per_mol_of_atoms": 0.55, "density_g_per_cm3": 6.1, "volume_Å3_per_atom": 22.16, "magnetic_order": "none", "formation_energy_with_spin_orbit_eV_per_atom": -0.416, "band_gap_with_spin_orbit_eV": 0.0, "states_at_fermi_level_with_spin_orbit_per_eV_per_atom": 0.23, "dimensions_of_bonding": 3, "is_polar": true, "nearest_neighbours_Å": {"Zn–Ga": 2.58, "Ga–Sn": 2.72, "Sr–Ga": 3.39}, "neighbours": {"Sr": "4 Ga at 3.39 Å, 4 Sn at 3.43 Å and 8 Zn (4 at 3.44 and 4 at 3.75 Å)", "Zn": "2 Ga at 2.58 Å, 2 Sn at 2.74 Å, 4 Zn at 3.13 Å and 4 Sr (2 at 3.44 and 2 at 3.75 Å) [distorted cuboctahedron]", "Ga": "4 Zn at 2.58 Å, 1 Sn at 2.72 Å and 4 Sr at 3.39 Å", "Sn": "1 Ga at 2.72 Å, 4 Zn at 2.74 Å and 4 Sr at 3.43 Å"}, "lowest_mixture_of_other_formulas": [{"formula": "Sr4Zn51", "space_group": "R-3", "share_of_atoms": 0.384, "formation_energy_eV_per_atom": -0.219, "structure_is_from": "the Materials Project"}, {"formula": "SrGa4", "space_group": "I4/mmm", "share_of_atoms": 0.25, "formation_energy_eV_per_atom": -0.479, "structure_is_from": "the Materials Project"}, {"formula": "SrSn2", "space_group": "P6_3mc", "share_of_atoms": 0.234, "formation_energy_eV_per_atom": -0.604, "structure_is_by_analogy": true}, {"formula": "SrZnSn", "space_group": "P6_3/mmc", "share_of_atoms": 0.133, "formation_energy_eV_per_atom": -0.62, "structure_is_from": "the Materials Project"}], "energy_above_that_mixture_meV_per_atom": 11}, "structure": {"cell": {"a": 4.424, "c": 11.321}, "sites": [["Sr", "2a", 0, 0, 0], ["Zn", "4b", 0, 0.5, 0.2323], ["Ga", "2a", 0, 0, 0.6155], ["Sn", "2a", 0, 0, 0.3756]], "relaxed_in": "r²SCAN", "before_relaxation": {"source": "a calculated one from the Open Quantum Materials Database", "space_group": "I4mm", "cell": {"a": 4.435, "c": 11.47}, "sites": [["Sr", "2a", 0, 0, 0], ["Zn", "4b", 0, 0.5, 0.2329], ["Ga", "2a", 0, 0, 0.6151], ["Sn", "2a", 0, 0, 0.3768]]}}, "notes_on_the_results": {"notes": ["The formation energy is relative to fcc Sr (ferromagnetic in r²SCAN, unlike the real metal; the moments lower that metal by about 8 meV per Sr atom), hcp Zn, α-Ga and grey Sn.", "No lower state came from starting with parallel spins."]}, "run_times": {"relaxation_and_ground_state": ["The learned potential PET-MAD, first guess at the structure, which DFT may not use (5 atoms): 14 s on 4 vCPUs (AMD EPYC).", "r²SCAN single point, 5 runs (5 atoms): from 7 s (288 k-points, light settings) to 10 s (288 k-points, spin-polarised, light settings) on 4 vCPUs (AMD EPYC), summing to 45 s.", "r²SCAN relaxation (5 atoms, 400 k-points, 5 steps): 14 s on 4 vCPUs (AMD EPYC).", "r²SCAN relaxation (5 atoms, 864 k-points, 6 steps): 11 s on 16 vCPUs (AMD EPYC).", "r²SCAN single point with band energies (5 atoms, 400 k-points, bands at 184 k-points): 20 s on 4 vCPUs (AMD EPYC).", "r²SCAN single point with density of states (5 atoms, 243 k-points, 1,944-point k-mesh for the density of states): 17 s on 4 vCPUs (AMD EPYC).", "r²SCAN+SOC single point with density of states (5 atoms, 243 k-points, 1,944-point k-mesh for the density of states): 17 s on 16 vCPUs (AMD EPYC).", "Together these used 15 vCPU-minutes."]}}